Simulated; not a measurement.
{"formula": "Cd3As2", "space_group": "I4_1/acd", "property": "relaxed structure and ground state", "method": {"name": "PBE", "program": "dft", "in_general": "The crystal is relaxed with density functional theory in a plane-wave PAW code, using PBE, a GGA functional, with spin. DFT starts from a learned potential's guess (PET-MAD or PET-OMat) where that lies near the starting structure, and from the starting structure too where the guess goes far. A few collinear magnetic orders are tried wherever a moment survives, and the relaxation keeps the starting symmetry unless such an order lowers it. All this is at 0 K, for perfectly ordered crystals, without zero-point energy, spin–orbit coupling, a Hubbard U or long-range dispersion forces."}, "values": {"volume_Å3_per_atom": 26.87, "density_g_per_cm3": 6.02, "formation_energy_eV_per_atom": -0.104, "band_gap_eV": 0.0, "magnetic_order": "none"}, "structure": {"origin_choice": 2, "cell": {"a": 12.871, "c": 25.953}, "sites": [["Cd", "32g", 0.1073, 0.1392, 0.3222], ["Cd", "32g", 0.1191, 0.1035, 0.0625], ["Cd", "32g", 0.118, 0.11, 0.6972], ["As", "16d", 0, 0.25, 0.2499], ["As", "16e", 0.241, 0, 0.25], ["As", "32g", 0.0073, 0.0034, 0.6269]], "relaxed_in": "PBE", "starting_structure": "a measured one from the Crystallography Open Database", "before_relaxation": {"space_group": "I4_1/acd", "origin_choice": 2, "cell": {"a": 12.633, "c": 25.427}, "sites": [["Cd", "32g", 0.1078, 0.1383, 0.3225], ["Cd", "32g", 0.1188, 0.1061, 0.0625], ["Cd", "32g", 0.1196, 0.1105, 0.6975], ["As", "16d", 0, 0.25, 0.2507], ["As", "16e", 0.2392, 0, 0.25], ["As", "32g", 0.0079, 0.004, 0.6268]]}}, "measured": ["Measured at 100 K: a = 12.633 Å and c = 25.427 Å (Ali et al., Inorganic Chemistry, 2014; COD 4337945). The relaxed volume is 6.0% larger. In the measured cell, the relaxed fractional coordinates put every atom within 0.04 Å of its measured place."], "notes_on_the_results": {"notes": ["Relaxed Cd₃As₂: space group I4_1/acd, 80 atoms in the primitive cell, 26.87 Å³ per atom, 6.02 g/cm³", "Neighbours: Cd1 has 4 As (3 at 2.70 to 2.73 and 1 at 3.11 Å) [CdAs₄ tetrahedron, uneven bonds, angles 100 to 117°]. Cd2 has 4 As at 2.64 to 3.01 Å and 5 Cd at 3.28 to 3.54 Å [CdAs₄ tetrahedron, uneven bonds, angles 99 to 124°]. Cd3 has 4 As (3 at 2.68 to 2.73 and 1 at 3.06 Å) and 2 Cd at 3.36 and 3.43 Å [CdAs₄ tetrahedron, uneven bonds, angles 98 to 118°]. As1 has 6 Cd (4 at 2.73 and 2 at 2.92 Å). As2 has 6 Cd (2 at 2.64, 2 at 2.68 and 2 at 3.11 Å). As3 has 6 Cd at 2.66 to 3.06 Å.", "Formation energy: −0.104 eV per atom, from hcp Cd (space group P6_3/mmc) and grey As (space group R-3m).", "Magnetism: no moments. No lower state came from starting with parallel spins.", "Band gap (PBE): none, or under 0.05 eV, as the valence and conduction bands touch or nearly do. The density of states at the Fermi level, averaged over about 0.1 eV, is under 0.02 per eV per atom."]}, "run_times": {"this_calculation": ["The learned potential PET-MAD, first guess at the structure, which DFT may not use (80 atoms): 16 s on 4 vCPUs (AMD EPYC).", "PBE single point, 5 runs (80 atoms): from 25 s (16 k-points, light settings) to 2.0 min (75 k-points) on 16 vCPUs, summing to 6.9 min.", "PBE relaxation (80 atoms, 3×3×3 k-mesh, 5 steps): 84 s on 16 vCPUs (AMD EPYC).", "PBE single point with band energies, 3 runs (80 atoms, 3×3×3 k-mesh): from 54 s (bands at 5 k-points) to 2.3 min (bands at 37 k-points) on 16 vCPUs (AMD EPYC), summing to 4.4 min.", "Together these used 3.4 vCPU-hours."]}}